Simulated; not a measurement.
{"material": "amorphous SiO₂/largely crystalline HfO₂ with an oxide layer of 50% Ga and 50% Lu", "family": "dipole layers between amorphous silica and largely crystalline hafnia", "design": {"dopant": "Ga", "codopant": "Lu", "share": 50}, "added_cations_1e14_per_cm2": {"Ga": 3.63, "Lu": 3.63}, "method": "Learned potentials made this structure. NEP89 quenched the two films, and PET-MAD relaxed them, and then, with every mass set to 25 u, melted the middle of the stack at 5000 K, held it at 3200 K for 4.5 ps, cooled it to 1400 K in 9 ps and then to 100 K, and relaxed it. r²SCAN at 500 eV (PAW, Γ point, dipole correction) then relaxed it for up to 12 steps, towards 0.12 eV/Å. Atoms tagged 0 stayed where the potentials put them, and those tagged 2 moved as one body. The undoped stacks' and crystalline oxides' values were calculated beforehand in the DFT code, with the same PAW files. A threshold shift is the vacuum step of a blank, which is the same stack with a layer of HfO₂, less this stack's.", "check_against_measurements": "This method missed its check: for six elements, differences between mean shifts were 0.32 V off, where 0.25 was allowed and predicting no change gives 0.44. That supports a large change's direction, and not its size. The other quantities are unchecked. No measured shift was compared for Ga. No measured shift was compared for Lu.", "limits": "There is no silicon channel, gate metal or fixed charge, and the layer was put at the interface by hand. The potentials have no explicit long-range electrostatics. PET-MAD's energies favour large dipoles more than r²SCAN's do, so it probably exaggerates differences between layers. The slab's free faces can set its gap. The melt's height is fixed by an assumed volume for each oxide, which the added thickness mostly repeats.", "note": "This is one small glass. Its step scatters from glass to glass by 0.6 to 1.2 V, depending on the layer, so only the mean of many is a prediction. A state's shares are as the DFT code divides it among the atoms, and another division would give other shares.", "zero_of_the_shifts": "The blank only adds HfO₂ to HfO₂, which should shift nothing, yet its vacuum step lies 0.26 ± 0.05 V from that of the stack with no layer, for an unknown cause. So the zero of these shifts is unsure by about that much, and those from the blank were mostly more negative than the measured ones.", "threshold_shift_of_all_cells_V": {"mean": 0.022, "standard_error": 0.071, "cells": 127, "mean_from_the_stack_with_no_layer": 0.288}, "r2SCAN": {"vacuum_step_hafnia_less_silica_eV": -3.245, "slab_gap_eV": 2.277, "highest_filled_state_shares": {"Si": 0.04, "O": 0.96, "Hf": 0.0, "Ga": 0.0, "Lu": 0.01}, "lowest_empty_state_shares": {"Si": 0.0, "O": 0.4, "Hf": 0.6, "Ga": 0.0, "Lu": 0.0}, "threshold_shift_V": 1.978, "largest_force_left_eV_per_angstrom": 0.061, "dopants": {"Ga": {"effective_coordination_number": 3.87, "oxygen_bond_angstrom": 1.872, "share_of_its_oxygens_on_Si": 0.33, "share_of_its_oxygens_on_Hf": 0.67}, "Lu": {"effective_coordination_number": 5.05, "oxygen_bond_angstrom": 2.172, "share_of_its_oxygens_on_Si": 0.5, "share_of_its_oxygens_on_Hf": 0.56}}, "Si_O_Si_bridges": 41, "oxygens_on_one_Si": 15, "O_O_bonds": 0}, "structure_from_the_learned_potentials": {"cell_angstrom": [10.5, 10.5, 29.0], "elements": "Si O Si O O O O O O Si O O Si O O O Si O O O Si O O O Si O O O O O Si O Si Si Si Si Si Si O O O O O Si Si O O O Si O O Si O Si Si O O Si O Si O O O O Si O O O O O Si O O O O Hf O O O O Hf O O Hf O Hf Hf O O O O O Hf O Hf O Hf O Hf Hf Hf O Hf O Hf O Hf O Hf O O Hf O O Hf O Hf O O O O O O Hf Hf Hf Hf O O O O Hf O O O O O O O O O Hf O O Ga Ga O O O Lu Ga O O O Ga Lu Lu O O O Lu O O O", "tags": "11010110011110111000000011111010111100011100100100101001100110111001000112222112122212121111211211121212221122211211221112111221122222221111221211111111111111111111", "positions_angstrom": [[6.158, 4.478, 13.19], [7.11, 8.334, 13.075], [9.562, 9.841, 6.586], [0.613, 9.36, 19.554], [8.583, 8.67, 5.978], [10.414, 2.056, 12.115], [2.525, 2.236, 12.18], [3.155, 3.699, 8.142], [9.185, 4.072, 5.882], [4.152, 5.77, 11.559], [3.732, 10.054, 10.245], [0.102, 8.77, 12.372], [7.566, 8.461, 9.808], [2.905, 9.26, 7.874], [2.841, 7.619, 9.911], [6.132, 3.229, 10.341], [2.622, 9.133, 9.494], [1.441, 1.63, 7.577], [7.373, 2.01, 6.061], [2.531, 6.176, 7.591], [7.741, 3.559, 6.512], [5.068, 5.57, 7.871], [2.299, 7.861, 5.651], [6.284, 1.317, 8.333], [5.09, 10.097, 11.12], [1.302, 2.958, 9.893], [9.015, 9.15, 10.109], [5.223, 6.968, 11.616], [5.865, 7.139, 17.889], [8.574, 0.166, 7.603], [0.466, 8.129, 13.822], [7.752, 3.458, 8.168], [2.216, 9.763, 15.689], [7.005, 2.508, 9.212], [6.779, 7.107, 12.141], [6.788, 2.009, 11.499], [7.122, 0.737, 7.076], [2.515, 6.272, 5.974], [0.587, 4.054, 7.597], [4.792, 9.765, 12.707], [7.493, 0.898, 12.575], [3.576, 5.284, 10.063], [2.121, 0.061, 5.673], [1.067, 1.28, 6.008], [0.815, 4.874, 13.648], [4.037, 5.784, 5.497], [10.129, 0.573, 5.674], [1.117, 9.552, 10.017], [3.575, 5.255, 8.426], [0.416, 9.106, 7.098], [4.796, 4.502, 12.325], [7.108, 8.424, 6.677], [5.723, 4.292, 14.723], [5.492, 5.781, 6.311], [1.964, 9.177, 6.548], [6.333, 9.423, 10.326], [3.531, 9.143, 16.452], [1.657, 3.068, 8.313], [7.347, 8.009, 8.237], [1.186, 2.836, 11.532], [7.574, 7.129, 10.72], [6.373, 9.893, 6.518], [2.795, 6.232, 12.292], [5.299, 1.224, 11.407], [10.432, 8.661, 10.726], [0.985, 2.749, 5.299], [1.237, 5.369, 5.426], [7.943, 1.741, 10.31], [6.233, 7.219, 6.045], [6.572, 4.59, 5.985], [0.334, 4.105, 5.996], [0.111, 7.061, 10.445], [5.89, 1.479, 17.881], [2.338, 8.159, 21.88], [0.574, 3.226, 23.696], [4.086, 7.046, 22.167], [5.832, 5.639, 21.681], [7.522, 4.304, 19.941], [9.838, 8.491, 14.923], [7.591, 0.419, 23.632], [5.768, 0.379, 19.519], [4.082, 3.23, 23.694], [0.581, 0.417, 23.638], [4.08, 1.795, 22.169], [5.388, 1.422, 14.753], [0.586, 7.043, 22.174], [9.169, 5.508, 19.608], [7.578, 3.229, 23.691], [4.114, 4.381, 19.549], [7.69, 6.775, 19.91], [1.721, 3.882, 18.89], [9.863, 4.309, 14.31], [9.329, 4.379, 23.269], [2.009, 4.155, 14.487], [5.92, 5.476, 19.393], [2.325, 0.382, 21.684], [8.994, 10.236, 19.596], [10.091, 6.107, 17.748], [5.664, 2.913, 16.076], [2.328, 4.378, 23.269], [2.204, 0.16, 19.656], [5.83, 2.91, 21.874], [0.484, 7.842, 18.141], [4.079, 5.67, 23.635], [0.576, 1.792, 22.167], [4.093, 8.478, 23.695], [9.217, 4.612, 16.234], [7.172, 9.507, 19.416], [5.831, 4.38, 23.263], [7.586, 8.479, 23.693], [5.837, 8.162, 21.872], [0.399, 2.4, 18.273], [7.985, 6.092, 16.284], [9.329, 5.639, 21.688], [4.116, 8.064, 18.034], [0.473, 2.855, 16.357], [9.339, 9.631, 23.265], [9.34, 8.16, 21.88], [0.572, 6.634, 20.011], [9.358, 0.885, 17.976], [7.361, 9.2, 16.106], [0.591, 8.475, 23.701], [3.969, 1.604, 20.006], [2.47, 5.605, 19.608], [9.272, 9.911, 16.177], [7.582, 1.795, 22.163], [5.839, 9.628, 23.264], [0.962, 9.504, 16.779], [0.904, 4.44, 12.057], [5.834, 0.386, 21.681], [7.577, 5.671, 23.641], [7.586, 7.046, 22.168], [4.083, 0.419, 23.637], [2.328, 2.907, 21.884], [9.335, 0.385, 21.677], [2.323, 5.634, 21.686], [0.58, 1.461, 20.105], [2.423, 0.832, 15.128], [4.133, 6.874, 19.94], [2.402, 6.98, 18.006], [0.58, 5.668, 23.646], [2.338, 9.628, 23.269], [7.615, 1.398, 20.065], [9.328, 2.913, 21.875], [7.488, 7.639, 17.047], [2.158, 2.737, 15.636], [9.45, 3.827, 18.349], [8.726, 0.693, 14.885], [7.105, 5.747, 12.967], [3.837, 1.117, 13.259], [1.74, 6.513, 10.871], [7.066, 3.205, 12.707], [1.84, 8.877, 14.373], [2.199, 1.353, 18.088], [3.469, 2.869, 18.606], [6.744, 10.102, 14.044], [8.947, 2.24, 13.482], [0.65, 6.502, 13.808], [7.847, 3.164, 16.215], [3.67, 3.082, 16.732], [7.552, 2.803, 18.427], [9.094, 8.619, 17.978], [6.026, 4.223, 17.833], [4.026, 9.621, 19.255]]}, "structure_after_r2SCAN": {"cell_angstrom": [10.5, 10.5, 29.0], "elements": "Si O Si O O O O O O Si O O Si O O O Si O O O Si O O O Si O O O O O Si O Si Si Si Si Si Si O O O O O Si Si O O O Si O O Si O Si Si O O Si O Si O O O O Si O O O O O Si O O O O Hf O O O O Hf O O Hf O Hf Hf O O O O O Hf O Hf O Hf O Hf Hf Hf O Hf O Hf O Hf O Hf O O Hf O O Hf O Hf O O O O O O Hf Hf Hf Hf O O O O Hf O O O O O O O O O Hf O O Ga Ga O O O Lu Ga O O O Ga Lu Lu O O O Lu O O O", "tags": "11010110011110111000000011111010111100011100100100101001100110111001000112222112122212121111211211121212221122211211221112111221122222221111221211111111111111111111", "positions_angstrom": [[6.092, 4.395, 13.125], [7.128, 8.204, 13.058], [9.562, 9.841, 6.586], [0.475, 9.068, 19.366], [8.583, 8.67, 5.978], [10.446, 1.912, 12.091], [2.51, 2.245, 12.205], [3.155, 3.699, 8.142], [9.185, 4.072, 5.882], [4.105, 5.74, 11.562], [3.7, 10.108, 10.218], [0.044, 8.656, 12.295], [7.571, 8.413, 9.789], [2.905, 9.26, 7.874], [2.919, 7.668, 9.929], [6.07, 3.18, 10.326], [2.618, 9.152, 9.473], [1.441, 1.63, 7.577], [7.373, 2.01, 6.061], [2.531, 6.176, 7.591], [7.741, 3.559, 6.512], [5.068, 5.57, 7.871], [2.299, 7.861, 5.651], [6.284, 1.317, 8.333], [5.082, 10.031, 11.042], [1.304, 2.905, 9.882], [9.01, 9.111, 10.072], [5.22, 6.893, 11.592], [5.72, 6.894, 17.697], [8.574, 0.166, 7.603], [0.393, 7.978, 13.715], [7.752, 3.458, 8.168], [2.131, 9.588, 15.566], [6.996, 2.512, 9.205], [6.778, 7.005, 12.093], [6.728, 1.951, 11.458], [7.122, 0.737, 7.076], [2.515, 6.272, 5.974], [0.587, 4.054, 7.597], [4.786, 9.6, 12.601], [7.451, 0.801, 12.503], [3.489, 5.297, 10.062], [2.121, 0.061, 5.673], [1.067, 1.28, 6.008], [0.714, 4.766, 13.56], [4.037, 5.784, 5.497], [10.129, 0.573, 5.674], [1.11, 9.534, 9.999], [3.575, 5.255, 8.426], [0.416, 9.106, 7.098], [4.728, 4.443, 12.279], [7.108, 8.424, 6.677], [5.615, 4.248, 14.656], [5.492, 5.781, 6.311], [1.964, 9.177, 6.548], [6.326, 9.366, 10.277], [3.456, 8.96, 16.296], [1.657, 3.068, 8.313], [7.347, 8.009, 8.237], [1.165, 2.769, 11.499], [7.585, 7.069, 10.688], [6.373, 9.893, 6.518], [2.744, 6.22, 12.269], [5.262, 1.145, 11.39], [10.429, 8.601, 10.644], [0.985, 2.749, 5.299], [1.237, 5.369, 5.426], [7.932, 1.753, 10.312], [6.233, 7.219, 6.045], [6.572, 4.59, 5.985], [0.334, 4.105, 5.996], [0.155, 7.02, 10.308], [5.745, 1.231, 17.678], [2.188, 7.852, 21.646], [0.425, 2.919, 23.461], [3.937, 6.738, 21.932], [5.682, 5.332, 21.447], [7.39, 4.051, 19.717], [9.782, 8.285, 14.85], [7.441, 0.112, 23.398], [5.618, 0.106, 19.278], [3.933, 2.923, 23.459], [0.431, 0.11, 23.403], [3.931, 1.487, 21.934], [5.249, 1.273, 14.583], [0.437, 6.736, 21.939], [9.031, 5.264, 19.371], [7.429, 2.921, 23.457], [3.968, 4.115, 19.324], [7.552, 6.521, 19.707], [1.584, 3.609, 18.676], [9.749, 4.193, 14.179], [9.179, 4.071, 23.034], [1.872, 4.097, 14.478], [5.776, 5.214, 19.167], [2.175, 0.075, 21.449], [8.854, 9.945, 19.379], [10.035, 5.826, 17.514], [5.536, 2.761, 15.87], [2.179, 4.07, 23.034], [2.051, -0.124, 19.415], [5.681, 2.603, 21.639], [0.367, 7.589, 17.907], [3.929, 5.362, 23.4], [0.427, 1.485, 21.932], [3.943, 8.171, 23.461], [9.091, 4.417, 16.074], [7.017, 9.235, 19.156], [5.682, 4.072, 23.028], [7.436, 8.171, 23.458], [5.687, 7.855, 21.637], [0.272, 2.138, 18.036], [7.84, 5.87, 16.233], [9.18, 5.331, 21.453], [3.978, 7.799, 17.822], [0.318, 2.538, 16.12], [9.19, 9.323, 23.03], [9.19, 7.853, 21.645], [0.421, 6.359, 19.793], [9.219, 0.628, 17.792], [7.24, 9.041, 15.989], [0.442, 8.168, 23.466], [3.828, 1.333, 19.797], [2.319, 5.331, 19.364], [9.158, 9.718, 16.036], [7.432, 1.487, 21.928], [5.69, 9.32, 23.029], [0.896, 9.314, 16.672], [0.838, 4.347, 11.994], [5.684, 0.078, 21.447], [7.428, 5.364, 23.406], [7.437, 6.738, 21.933], [3.934, 0.112, 23.402], [2.178, 2.599, 21.649], [9.185, 0.078, 21.442], [2.173, 5.327, 21.451], [0.435, 1.179, 19.875], [2.315, 0.642, 14.997], [3.986, 6.588, 19.733], [2.273, 6.732, 17.794], [0.431, 5.36, 23.411], [2.188, 9.321, 23.034], [7.465, 1.111, 19.849], [9.179, 2.605, 21.64], [7.342, 7.459, 16.895], [2.026, 2.554, 15.423], [9.339, 3.562, 18.17], [8.686, 0.504, 14.76], [7.087, 5.627, 12.896], [3.706, 0.894, 13.122], [1.789, 6.516, 10.764], [6.98, 3.093, 12.712], [1.775, 8.705, 14.255], [2.084, 1.101, 17.877], [3.351, 2.593, 18.38], [6.657, 9.989, 13.925], [8.913, 2.092, 13.394], [0.557, 6.37, 13.723], [7.729, 2.946, 16.027], [3.539, 2.874, 16.527], [7.432, 2.528, 18.214], [8.974, 8.34, 17.818], [5.882, 3.957, 17.651], [3.875, 9.342, 19.061]]}, "run_times": ["melt and quench of 2 cells with the learned potential PET-MAD, 64 runs (164 atoms): 2,019 to 6,539 s each on 4 vCPUs (AMD EPYC, Intel Xeon).", "r²SCAN relaxation, 128 runs (164 atoms): 152 to 1,283 s each on 16 vCPUs (AMD EPYC, Intel Xeon).", "HSE06 single point, 3 runs (164 atoms): 629 to 732 s each on 16 vCPUs (AMD EPYC)."]}